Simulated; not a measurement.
{"formula": "Rb2NiMnSe4", "space_group": "Fddd", "property": "electric field gradients and quadrupole couplings", "method": {"name": "r²SCAN+rVV10", "program": "our DFT code", "known_error": "In our tests on 74 crystals, none a known magnet or with a U, 83 quadrupole couplings lay typically 10% from the measured ones, but small ones can be far off, and in four salts with nearly degenerate d orbitals Fe's Mössbauer splittings were mostly 1.6 to 3 times too large."}, "notes": ["The gradients are for atoms at rest. Vzz is the tensor's principal value of largest size. A coupling is the size of eQVzz/h, for the isotope's tabulated quadrupole moment Q (Stone, IAEA, INDC(NDS)-0833, 2021).", "The gradient at Ni is less sure than the known error says. In our repeats of gradients over 0.3 × 10²¹ V/m² that passed our other checks, our DFT code's and VASP's sizes differed by over a quarter at 17 of 48 sites of Ni and 12 of 44 of Ir, against 4% of all others.", "The gradients are those of the magnetic state, whose order, uneven filling of the orbitals or slight distortion can give a site a gradient or an asymmetry that the structure's symmetry forbids. Where it makes a site's atoms differ, the largest is given. An NQR line leaves out the hyperfine field of that order, which would split it.", "The remaining notes are on the crystal's structure and ground state.", "Without a U, r²SCAN+rVV10 can turn an insulating sulfide or selenide with moments into a metal, as r²SCAN did GaV₄S₈ in our tests, though most such metals had no gap in HSE06 either.", "r²SCAN+rVV10 can give a metal moments that are too large, or that the real one lacks, and can choose the wrong order."], "caution": "Some of these results are doubtful; see the notes after them.", "values": {"sites": {"Rb": {"Vzz_1e21_V_per_m2": 2.25, "asymmetry": 0.12, "isotope": "87Rb", "quadrupole_coupling_size_MHz": 7.27, "highest_NQR_line_MHz": 3.64}, "Ni": {"Vzz_1e21_V_per_m2": 1.81, "asymmetry": 0.31, "isotope": "61Ni", "quadrupole_coupling_size_MHz": 7.08, "highest_NQR_line_MHz": 3.6}, "Mn": {"Vzz_1e21_V_per_m2": -1.07, "asymmetry": 0.02, "Vzz_axis": "along a", "isotope": "55Mn", "quadrupole_coupling_size_MHz": 8.57, "highest_NQR_line_MHz": 2.57}, "Se": {"Vzz_1e21_V_per_m2": -13.9, "asymmetry": 0.44}}}, "structure": {"origin_choice": 2, "cell": {"a": 5.713, "b": 13.384, "c": 23.712}, "sites": [["Rb", "16g", 0.125, 0.125, 0.305], ["Ni", "8a", 0.125, 0.125, 0.125], ["Mn", "8b", 0.125, 0.125, 0.625], ["Se", "32h", 0.1277, 0.2784, 0.8193]], "relaxed_in": "r²SCAN+rVV10", "starting_structure": "a calculated one from the Alexandria database"}, "ground_state": {"method": "r²SCAN+rVV10", "program": "our DFT code", "energy_above_hull_meV_per_atom": 65, "magnetic_order": "antiferromagnetic"}, "notes_on_the_results": {"notes": ["By Löwdin's projections, Mn's d orbitals hold 5.55 electrons, and dxy + dx²−y² − (dxz + dyz)/2 − dz² is −0.01, with z along the axis of Vzz. These counts move charge from anions to cations, so they compare only between sites with like neighbours, and to about 0.03 electron. A positive imbalance makes Vzz more positive, but uneven p orbitals, which aren't counted, often outweigh it.", "At Rb, Ni and Se, a coarser mesh of k-points may change the gradient by up to a quarter, or by 0.04 × 10²¹ V/m² where it is small."]}, "run_times": {"this_property": ["Our DFT code, r²SCAN+rVV10 single point with electric field gradients, 2 runs (16 atoms, spin-polarised): 3.2 min (225 k-points) and 9.3 min (540 k-points) on 16 vCPUs (Intel Xeon).", "Our DFT code, r²SCAN+rVV10 single point (16 atoms, 225 k-points, spin-polarised): 3.6 min on 16 vCPUs (Intel Xeon).", "Together these used 4.3 vCPU-hours."]}}